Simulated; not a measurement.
{"formula": "Hf2N2S", "space_group": "P-3m1", "property": "point defect", "of": {"defect": "P on S's site"}, "method": {"name": "HSE06 supercell at one k-point, with the atoms held where r²SCAN left them after a search in PBEsol, and corrected for its size", "program": "VASP 6.6.1, with our DFT code for the band gap and the permittivities, and pydefect 0.10.1 for the correction"}, "notes": ["Charges from +1 to −1 were calculated, in a supercell of 60 atoms whose images lie 9.6 Å apart. There, at one mean-value k-point, away from Γ, VASP relaxed nine defect structures with PBEsol, and then, with r²SCAN, the best at each charge that the defect held. A relaxation stops, often at its first step in the second functional, once it is predicted to gain under 4 meV more in the first or 8 meV in the second, and that gain is counted. One that runs out of steps may have up to 50 meV left. The size correction (after Kumagai and Oba) uses a static permittivity of 21 to 25 by axis.", "Only the nearest neighbours are listed, so longer bonds may be left out.", "The remaining notes are on the crystal's structure and ground state.", "A real form can lie above another if it is made at high pressure or temperature. DFT can also misrank two forms, as r²SCAN puts rutile above anatase, and hcp Co above bcc.", "The gap in r²SCAN is typically 20 to 30% too narrow, by our tests."], "caution": "Some of these results are doubtful; see the notes after them.", "values": {"host_band_gap_eV": 1.76, "stable_charges": [0, -1], "transition_levels": [{"charges": "0/-1", "above_valence_band_eV": null, "below_conduction_band_eV": null}]}, "structure": {"cell": {"a": 3.579, "c": 6.418}, "sites": [["Hf", "2d", "1/3", "2/3", 0.2966], ["N", "2d", "1/3", "2/3", 0.6342], ["S", "1a", 0, 0, 0]], "relaxed_in": "r²SCAN", "starting_structure": "a calculated one from the Materials Project"}, "ground_state": {"method": "r²SCAN", "program": "our DFT code", "energy_above_hull_meV_per_atom": 15, "magnetic_order": "none"}, "notes_on_the_results": {"notes": ["VASP then ran HSE06 on two of the defect's structures and on the perfect cell, with the atoms held. Those are the states that were stable in r²SCAN or might become so, and the hybrid hasn't tested any other charge. The valence-band top is the perfect cell's highest level, moved by r²SCAN's step from its k-point to the true top, and the gap of 1.8 eV is HSE06's by our DFT code. These values leave out spin–orbit coupling, which hardly changes the ground state's gap.", "A carrier is widely spread in the hybrid. In so small a cell its exchange with itself and the size correction then make its level too deep, so that isn't settled. In our tests such acceptors came out 0.15 to 0.35 eV deeper than measured.", "As the Fermi level rises through the gap, the defect's charge goes from 0 to −1. (0/−1) isn't settled, and came out 0.05 eV above the valence-band top and 1.71 eV below the conduction-band bottom. No positive state was found to be stable in the gap.", "Counting from the valence-band top, the study from r²SCAN's energies, in the same gap, has (0/−1) shallow, about 0.011 eV from the valence-band top by a hydrogen-like model.", "At a charge of −1, it has 6 Hf at 2.77 Å and 6 N at 3.16 Å, where S had 6 Hf at 2.81 Å and 6 N at 3.13 Å. At a charge of 0, with one unpaired electron, it has 6 Hf at 2.78 Å and 6 N at 3.12 to 3.16 Å, where S had 6 Hf at 2.81 Å and 6 N at 3.13 Å.", "At a charge of 0 a carrier has a wide orbital, which in so small a cell gains up to 0.15 eV too much by exchange with itself, so it may be bound that much less.", "The remaining notes are on the crystal's structure and ground state.", "The crystal lies 15 meV per atom above another structure of this formula, one built by analogy with a form of Zr₂N₂S, in space group P6_3/mmc."], "on_the_method": {"known_error": "Only two deep acceptors' levels were checked, which were 0.06 and 0.13 eV deeper than measured."}}, "run_times": {"this_property": ["Our DFT code, r²SCAN single point (5 atoms, 196 k-points): 5 s on 4 vCPUs (AMD EPYC).", "Our DFT code, HSE06 single point (5 atoms, 243 k-points): 13 s on 16 vCPUs (AMD EPYC).", "Our DFT code, r²SCAN single point with band energies (5 atoms, 320 k-points, bands at 4 k-points): 5 s on 4 vCPUs (AMD EPYC).", "Our DFT code, r²SCAN DFPT Γ-point phonons, permittivity and Born charges with their ground state (5 atoms, 243 k-points, further k-points of its own for the field's response): 32 s on 4 vCPUs (AMD EPYC).", "pydefect, finite-size charge corrections, 9 runs: 2 to 3 s each on 4 vCPUs (AMD EPYC), summing to 23 s.", "Its runs, timed or not, include those on the perfect crystal, and the semilocal search for the defect's structures."]}}